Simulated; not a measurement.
{"formula": "MnAlW2O8", "space_group": "Pc", "property": "piezoelectric response", "method": {"name": "r²SCAN+U (U = 1.7 eV on Mn and 3 eV on W), from the Berry phases and stresses of strained cells, the Born charges and the vibrations at Γ, at 0 K, with those charges from Berry phases, and with the electronic permittivity in HSE06, in its magnetic order", "program": "dft", "known_error": "In our tests of r²SCAN on three crystals like wurtzite, d₃₃ was 2 to 20% from the measured one, and a soft crystal's coefficients, or those whose electrons' and atoms' parts largely cancel, can be much further off; none of those tests was on a magnet."}, "notes": ["Perturbation theory here doesn't take r²SCAN with spin, so the electronic permittivity, on which k² and g rest in part, is HSE06's. In our tests HSE06's electronic permittivity was 5% below the measured one in MnO, and 7 to 25% below PBEsol+U's in four oxides.", "The coefficients are the independent ones of one domain, in Voigt's notation, with x along a and y in the plane of a and b. e is for a held strain, and d for a free crystal. Both change sign in the inverted crystal.", "The values leave out spin–orbit coupling.", "The remaining notes are on the crystal's structure and ground state.", "The gap in r²SCAN+U may be too narrow, but a U on Mo or W can also open a gap in a crystal that is really a metal.", "The magnetic orders were compared without spin–orbit coupling, which is strong on W, and can change which is lowest.", "r²SCAN+U can choose the wrong magnetic order, or give one to a crystal that really has none."], "caution": "The crystal's structure or ground state is in some doubt; see the notes after the results.", "structure": {"cell": {"a": 5.025, "b": 5.576, "c": 10.366, "beta": 117.93}, "sites": [["Mn", "2a", 0, 0.154, 0], ["Al", "2a", 0.4984, 0.1654, 0.5011], ["W", "2a", 0.2422, 0.3247, 0.7468], ["W", "2a", 0.7425, 0.3337, 0.2504], ["O", "2a", 0.18, 0.3817, 0.3576], ["O", "2a", 0.2572, 0.1042, 0.8785], ["O", "2a", 0.2841, 0.1396, 0.6025], ["O", "2a", 0.325, 0.39, 0.1391], ["O", "2a", 0.6905, 0.3798, 0.8511], ["O", "2a", 0.7023, 0.1459, 0.3844], ["O", "2a", 0.7521, 0.1069, 0.1235], ["O", "2a", 0.7977, 0.3865, 0.6263]], "relaxed_in": "r²SCAN+U (U = 1.7 eV on Mn and 3 eV on W)", "starting_structure": "a calculated one from the Materials Project"}, "values": {"largest_longitudinal_e_C_per_m2": 0.73, "largest_longitudinal_d_pC_per_N": 2.5, "largest_shear_d_pC_per_N": 4.8, "size_of_hydrostatic_d_pC_per_N": 1.6, "largest_longitudinal_g_mV_m_per_N": 16.0, "largest_thickness_coupling_k2_percent": 0.8, "largest_shear_thickness_coupling_k2_percent": 1.2, "largest_clamped_film_e31f_C_per_m2": 0.37, "largest_harvesting_figure_GPa": 0.82, "e_C_per_m2": {"e11": -0.18, "e12": -0.25, "e13": -0.03, "e15": 0.49, "e24": 0.14, "e26": -0.09, "e31": 0.44, "e32": 0.19, "e33": 0.28, "e35": -0.04}, "d_pC_per_N": {"d11": -0.4, "d12": -1.1, "d13": 1.1, "d15": 4.7, "d24": 1.9, "d26": -1.1, "d31": 1.2, "d32": -0.2, "d33": 0.5, "d35": -0.2}, "elastic_constants_GPa": {"C11": 316, "C12": 127, "C13": 138, "C22": 293, "C23": 145, "C33": 259, "C44": 77.5, "C55": 107, "C66": 92.7, "C15": -11.7, "C25": -7.4, "C35": -20.6, "C46": 4.7}}, "ground_state": {"method": "r²SCAN+U", "program": "dft", "energy_above_hull_meV_per_atom": 66, "magnetic_order": "antiferromagnetic"}, "notes_on_the_results": {"notes": ["The longitudinal e is largest in size along (x, y, z) = (−0.80, 0.00, 0.60), at +0.73 C/m². Of that, +0.13 comes from the electrons with the atoms held, and +0.60 from the atoms' shifts.", "A plate's most nearly longitudinal thickness vibration has a coupling k² of up to 0.8%, with the plate's normal along (x, y, z) = (−0.80, 0.00, 0.61). Along it, the static permittivity with the cell held is 21.9, and the stiffness against stretching is 354 GPa. A shear thickness vibration's k² is up to 1.2%, with the normal along (x, y, z) = (0.99, 0.00, 0.12). Its motion is along (x, y, z) = (−0.08, 0.00, 1.00), with an e of 0.48 C/m² in size and a stiffness at zero field of 103 GPa. The static permittivity along that normal is 20.3.", "In a film that its substrate holds in the plane, the transverse coefficient e₃₁,f, which is the charge on its faces for a stretch in the plane, is up to 0.37 C/m² in size, with the film's normal along (x, y, z) = (−0.86, 0.00, 0.51). With that normal, e₃₁,f is −0.37 C/m² for a stretch along (x, y, z) = (0.51, 0.00, 0.86), against +0.02 for one across that. Of the −0.37, −0.12 comes from the electrons with the atoms held, and −0.25 from the atoms' shifts, to which the vibration at 702 cm⁻¹ (95% O, by kinetic energy) gives −0.30. The harvesting figure e₃₁,f²/ε is up to 0.82 GPa, with the normal along (x, y, z) = (0.79, 0.00, 0.62), where e₃₁,f is 0.36 C/m² in size and the film's relative permittivity is 17.6.", "In size, the largest longitudinal d is 2.5 pC/N, along (x, y, z) = (0.75, 0.00, 0.66). The largest voltage coefficient g of a plate with electrodes on its faces, which is d over the free crystal's permittivity, both along its normal, is 16.0 mV m/N, along (x, y, z) = (0.72, 0.00, 0.69). The largest shear coefficient of any cut is 4.8 pC/N in size, with the field along (x, y, z) = (0.99, 0.00, 0.11), and the shear in a plane that contains the field. The hydrostatic coefficient, which is the polarisation that an equal pressure on all sides gives, is 1.6 pC/N in size.", "For comparison, the crystal was relaxed again and calculated wholly in PBEsol, with a U of 3.9 eV on Mn and 6.2 eV on W. Its volume there is 0.4% larger. Its gap on the k-mesh is then 1.85 eV. That gives a largest longitudinal e of 0.65 C/m² and d of 2.6 pC/N. That relaxation, and any run in PBEsol with phonons or Berry phases, count in this record's times, but not in its values.", "The remaining notes are on the crystal's structure and ground state.", "The ground state's band edges weren't searched for again with spin–orbit coupling, so its gap with that may be too wide."]}, "run_times": {"this_property": ["r²SCAN+U finite-difference Γ-point phonons with their ground state (48 atoms, 32 k-points, spin-polarised): 59 min on 16 vCPUs (Intel Xeon).", "r²SCAN+U single point with Berry-phase polarisation, 82 runs (48 atoms, spin-polarised): from 21 s to 3.9 min (both of those: 54 k-points) on 16 vCPUs, summing to 2.9 h.", "HSE06 single point (48 atoms, 12 k-points, spin-polarised): 6.4 min on 16 vCPUs (AMD EPYC).", "HSE06 DFPT permittivity and Born charges with their ground state (48 atoms, 12 k-points, further k-points of its own for the field's response, spin-polarised): 21 min on 32 vCPUs (Intel Xeon).", "PBEsol+U single point, 3 runs (48 atoms, spin-polarised): from 10 s (24 k-points) to 2.1 min (105 k-points) on 16 vCPUs, summing to 2.7 min.", "PBEsol+U search for the lowest filling of the orbitals (48 atoms, 9 k-points, spin-polarised, light settings): 3.0 min on 16 vCPUs (Intel Xeon).", "PBEsol+U relaxation (48 atoms, 24 k-points, spin-polarised, 9 steps): 97 s on 16 vCPUs (Intel Xeon).", "PBEsol+U single point with band energies, 2 runs (48 atoms, 105 k-points, spin-polarised): 2.8 min (bands at 20 k-points) and 3.5 min (bands at 73 k-points) on 16 vCPUs (Intel Xeon).", "PBEsol+U DFPT Γ-point phonons, permittivity and Born charges with their ground state (48 atoms, 32 k-points, further k-points of its own for the field's response, spin-polarised): 15 min on 16 vCPUs (AMD EPYC).", "PBEsol+U single point with Berry-phase polarisation, 9 runs (48 atoms, 96 k-points, spin-polarised): 50 s to 5.6 min each on 16 vCPUs, summing to 26 min.", "Together these used 90 vCPU-hours."]}}